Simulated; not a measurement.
{"formula": "RaFe2Cl8", "space_group": "P-1", "property": "relaxed structure and formation energy", "method": {"name": "r²SCAN+U+rVV10 (U = 2.5 eV on Fe)", "program": "dft", "known_error": "On oxides and halides with a U in our tests, it missed measured formation enthalpies by 0.03 eV per atom and volumes by 2% on average."}, "notes": ["DFT took every step of the relaxation. No distortion of lower symmetry was looked for, except any that an order of spins or orbitals brings, so the crystal may be unstable against one.", "The values with spin–orbit coupling rest on a further run, with no atom moved and the spins started along c. All the others leave it out.", "The hull is built from a list of measured and predicted phases of these elements, in the same method. Most of those were relaxed by a learned potential and then loosely by DFT, which in a few left the potential's cell as it was.", "The energies of the metals with a U, and of O₂, F₂ and Cl₂, each have a shift that is fitted to measured formation enthalpies.", "A label such as Fe1 counts that element's sites, in the structure's order.", "The formation energy is relative to bcc Ra, Fe's fitted energy and Cl₂'s fitted energy.", "Nearly all the compounds of Ra from which the hull is built are copies of like elements' compounds, so a missing competing phase is likelier than usual.", "Radium has no stable isotope, so this crystal is radioactive.", "In our tests on five chlorides and bromides, the gap in r²SCAN with a U was up to 1.5 eV too narrow.", "r²SCAN+U+rVV10 can choose the wrong magnetic order, or give one to a crystal that really has none."], "structure": {"cell": {"a": 6.973, "b": 9.831, "c": 10.486, "alpha": 75.36, "beta": 73.45, "gamma": 75.35}, "sites": [["Ra", "2i", 0.1514, 0.2725, 0.2115], ["Fe", "2i", 0.1951, 0.7011, 0.063], ["Fe", "2i", 0.3828, 0.7984, 0.5207], ["Cl", "2i", 0.1101, 0.1712, 0.9454], ["Cl", "2i", 0.1924, 0.5734, 0.2675], ["Cl", "2i", 0.2196, 0.9053, 0.6954], ["Cl", "2i", 0.2543, 0.6021, 0.5738], ["Cl", "2i", 0.2564, 0.5389, 0.9311], ["Cl", "2i", 0.2863, 0.2482, 0.4929], ["Cl", "2i", 0.313, 0.9301, 0.3287], ["Cl", "2i", 0.4265, 0.8359, 0.994]], "relaxed_in": "r²SCAN+U+rVV10 (U = 2.5 eV on Fe)", "before_relaxation": {"source": "a guess, made by putting other elements into another crystal's structure, with its cell estimated from like compounds, by learned potentials and a fit to DFT's volumes", "space_group": "C2/c", "cell": {"a": 19.487, "b": 7.313, "c": 12.434, "beta": 125.06}, "sites": [["Ra", "4e", 0, 0.1486, 0.25], ["Fe", "8f", 0.0938, 0.2743, 0.6678], ["Cl", "8f", 0.0377, 0.194, 0.9305], ["Cl", "8f", 0.1164, 0.4566, 0.2586], ["Cl", "8f", 0.1262, 0.2843, 0.5334], ["Cl", "8f", 0.162, 0.0551, 0.8088]]}}, "values": {"formation_energy_eV_per_atom": -1.524, "energy_above_hull_meV_per_atom": 32, "band_gap_eV": 2.69, "gap_is_direct": true, "least_direct_gap_eV": 2.69, "density_g_per_cm3": 3.16, "volume_Å3_per_atom": 29.72, "magnetic_order": "antiferromagnetic", "kind_of_order_is_decided_in_this_method": true, "net_moment_μB_per_formula_unit": 0.0, "formation_energy_with_spin_orbit_eV_per_atom": -1.523, "band_gap_with_spin_orbit_eV": 2.66, "dimensions_of_bonding": 2, "is_polar": false, "nearest_neighbours_Å": {"Fe–Cl": 2.19, "Ra–Cl": 3.23}, "neighbours": {"Ra": "9 Cl at 3.23 to 3.48 Å", "Fe1 and Fe2": "4 Cl at 2.19 to 2.25 Å [FeCl₄ tetrahedron, angles 103 to 113°]", "Cl1, Cl2, Cl3, Cl4, Cl6, Cl7 and Cl8": "1 Fe at 2.19 to 2.22 Å and 1 Ra at 3.23 to 3.30 Å", "Cl5": "1 Fe at 2.25 Å and 2 Ra at 3.45 and 3.48 Å"}, "lowest_mixture_of_other_formulas": [{"formula": "FeCl3", "space_group": "R-3", "share_of_atoms": 0.727, "formation_energy_eV_per_atom": -1.054, "structure_is_from": "the Materials Project"}, {"formula": "RaCl2", "space_group": "Pnma", "share_of_atoms": 0.273, "formation_energy_eV_per_atom": -2.896, "structure_is_by_analogy": true}], "energy_above_that_mixture_meV_per_atom": 32}, "notes_on_the_results": {"notes": ["The crystal's relaxation began in space group C2/c with 22 atoms in the primitive cell, and didn't keep that symmetry.", "Through its 9 Cl, Ra shares edges with 1 Ra and 3 Fe, and corners with 3 Fe. Through its 4 Cl, Fe1 shares edges with 2 Ra, and a corner with 1 Ra. Through its 4 Cl, Fe2 shares an edge with 1 Ra, and corners with 2 Ra.", "The strongest bonds, judged by their lengths, form layers, and the shortest contact between those is Cl–Cl at 3.45 Å.", "Another structure of this formula, one built by analogy with a form of BaFe₂Cl₈, in space group C2/c, lies 6 meV per atom above the crystal.", "Occupations of the d shells' natural orbitals, out of 1 for each spin, with U = 2.5 eV on Fe: Fe2, majority 1.00 × 5 and minority 0.26, 0.24, 0.23, 0.13, 0.12; Fe1, majority 1.00 × 5 and minority 0.26, 0.25, 0.23, 0.12 × 2.", "The band gap is direct, at the zone-boundary point k = (0, 0.5, 0). The conduction bands are as low at Γ, to within 0.01 eV. Here k is in the reciprocal axes of the conventional cell."]}, "run_times": {"relaxation_and_ground_state": ["r²SCAN+U+rVV10 single point, 31 runs (spin-polarised): from 36 s (22 atoms, 18 k-points, light settings) to 2.8 min (44 atoms, 24 k-points, light settings) on 16 vCPUs (Intel Xeon), summing to 44 min.", "r²SCAN+U+rVV10 single point (22 atoms, 18 k-points, light settings): 4.2 min on 4 vCPUs (Intel Xeon).", "r²SCAN+U+rVV10 relaxation, 10 runs (22 atoms, spin-polarised): from 2.3 min (18 k-points, 2 steps) to 26 min (24 k-points, 28 steps) on 16 vCPUs (Intel Xeon), summing to 2.0 h.", "r²SCAN+U+rVV10 relaxation, unconverged (22 atoms, 24 k-points, spin-polarised, 30 steps): 27 min on 16 vCPUs (Intel Xeon).", "r²SCAN+U+rVV10 single point with band energies, 3 runs (22 atoms, spin-polarised): from 1.7 min (12 k-points, bands at 14 k-points) to 7.5 min (72 k-points, bands at 76 k-points) on 16 vCPUs (Intel Xeon), summing to 14 min.", "r²SCAN+U+rVV10+SOC single point with band energies (22 atoms, 12 k-points, bands at 14 k-points): 11 min on 16 vCPUs (Intel Xeon).", "Together these used 58 vCPU-hours."]}}